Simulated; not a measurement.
{"formula": "AgCu(BF4)2", "space_group": "P-3m1", "property": "relaxed structure and formation energy", "method": {"name": "r²SCAN", "program": "dft", "known_error": "On oxides and halides in our tests, it missed measured formation enthalpies by 0.07 eV per atom and volumes by 1% on average. Its competing phases and elements may have used any of our builds. Put on one zero, their energies agreed within 0.13 meV per atom in nine of ten, but about one magnetic run in fifty ended in another state."}, "notes": ["A learned potential took the relaxation's first steps, and DFT finished it. No distortion of lower symmetry was looked for, except any that an order of spins or orbitals brings, so the crystal may be unstable against one.", "The hull is built from a list of measured and predicted phases of these elements, in the same method. Most of those were relaxed by a learned potential and then loosely by DFT, which in a few left the potential's cell as it was.", "In our tests the cohesive energies of 22 transition metals missed by 0.4 eV per atom on average, and a compound carries its elements' errors in proportion.", "A label such as F1 counts that element's sites, in the structure's order.", "The formation energy is relative to fcc Ag, fcc Cu, α-rhombohedral B and F₂ molecules.", "Our list of phases has no other structure of this formula, so none was compared.", "r²SCAN puts Cu's and Ag's filled d levels too high, so such a compound's gap is typically 1 to 2 eV too narrow, and can close."], "caution": "Some of these results are doubtful; see the notes after them.", "structure": {"cell": {"a": 5.101, "c": 7.027}, "sites": [["Ag", "1a", 0, 0, 0], ["Cu", "1b", 0, 0, 0.5], ["B", "2d", "1/3", "2/3", 0.2135], ["F", "2d", "1/3", "2/3", 0.0163], ["F", "6i", 0.1833, 0.8167, 0.2811]], "relaxed_in": "r²SCAN", "before_relaxation": {"source": "a calculated one from the Alexandria database", "space_group": "P-3m1", "cell": {"a": 5.207, "c": 7.18}, "sites": [["Ag", "1a", 0, 0, 0], ["Cu", "1b", 0, 0, 0.5], ["B", "2d", "1/3", "2/3", 0.2175], ["F", "2d", "1/3", "2/3", 0.0223], ["F", "6i", 0.1845, 0.8155, 0.2839]]}}, "values": {"formation_energy_eV_per_atom": -2.433, "energy_above_hull_meV_per_atom": 65, "cohesive_energy_eV_per_atom": 4.61, "band_gap_eV": 1.17, "gap_is_direct": false, "least_direct_gap_eV": 1.18, "density_g_per_cm3": 3.62, "volume_Å3_per_atom": 13.2, "magnetic_order": "none", "dimensions_of_bonding": 3, "is_polar": false, "nearest_neighbours_Å": {"B–F": 1.39, "Cu–F": 2.23, "Ag–F": 2.55}, "neighbours": {"Ag": "12 F (6 at 2.55 and 6 at 2.95 Å)", "Cu": "6 F at 2.23 Å [CuF₆ octahedron, angles 78 to 102°]", "B": "4 F (1 at 1.39 and 3 at 1.41 Å)", "F1": "1 B at 1.39 Å and 3 Ag at 2.95 Å", "F2": "1 B at 1.41 Å, 1 Cu at 2.23 Å (B–F–Cu 156°) and 1 Ag at 2.55 Å"}, "shortest_distances_of_other_pairs_Å": {"Ag–Cu": 3.51}, "lowest_mixture_of_other_formulas": [{"formula": "AgBF4", "space_group": "Pnma", "share_of_atoms": 0.5, "formation_energy_eV_per_atom": -2.519, "structure_is_from": "the Materials Project"}, {"formula": "Cu(BF4)F", "space_group": "C2/c", "share_of_atoms": 0.292, "formation_energy_eV_per_atom": -2.533, "structure_is_from": "Alexandria"}, {"formula": "BF3", "space_group": "P2_1/c", "share_of_atoms": 0.167, "formation_energy_eV_per_atom": -2.998, "structure_is_from": "the Materials Project"}, {"formula": "Cu", "share_of_atoms": 0.042}], "energy_above_that_mixture_meV_per_atom": 65}, "notes_on_the_results": {"notes": ["In a separate calculation of its elastic constants at 0 K, a strain lowered the structure's energy, so it came out mechanically unstable. These values are for it undistorted.", "Through its 12 F, Ag shares faces with 2 Cu, and edges with 6 Ag and 6 B. Through its 6 F, Cu shares faces with 2 Ag, and corners with 6 B. Through its 4 F, B shares edges with 3 Ag, and corners with 3 Cu.", "No lower state came from starting with parallel or opposed spins.", "The band gap is indirect, from L to Γ. The least direct gap lies at Γ."]}, "run_times": {"relaxation_and_ground_state": ["The learned potential PET-MAD, first guess at the structure, which DFT may not use (12 atoms): 12 s on 4 vCPUs (Intel Xeon).", "r²SCAN single point, 3 runs (12 atoms): from 6 s (36 k-points, light settings) to 9 s (72 k-points, spin-polarised) on 4 vCPUs (AMD EPYC), summing to 22 s.", "r²SCAN relaxation (12 atoms, 144 k-points, 8 steps): 15 s on 4 vCPUs (AMD EPYC).", "r²SCAN relaxation (12 atoms, 288 k-points, 2 steps): 6 s on 16 vCPUs (AMD EPYC).", "r²SCAN single point with band energies, 2 runs (12 atoms, 72 k-points): 7 s (bands at 11 k-points) and 11 s (bands at 60 k-points) on 4 vCPUs (AMD EPYC).", "Together these used 6.1 vCPU-minutes."]}}